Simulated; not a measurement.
{"formula": "CaLaSbTe", "space_group": "R3m", "property": "band gap", "method": {"name": "HSE06, without phonons or spin–orbit coupling, but for the values that name the coupling", "program": "dft"}, "notes": ["The change that spin–orbit coupling makes to the gap is from HSE06 made self-consistent with it.", "In our tests on 16 gaps under 4 eV, HSE06 with the coupling was 0.2 eV narrower than measured on average, and it can be 1 eV narrower in an ionic crystal.", "Coordinates of k are in the reciprocal axes of the conventional cell."], "values": {"band_gap_eV": 0.81, "gap_type": "indirect", "valence_top_at": "Γ", "conduction_bottom_at": "zone-boundary point k = (0, 0.5, 1)", "least_direct_gap_eV": 1.53, "least_direct_gap_at": "zone-boundary point k = (0, 0.5, 1)", "band_gap_with_spin_orbit_eV": 0.58, "least_direct_gap_with_spin_orbit_eV": 1.4}, "structure": {"cell": {"a": 4.59, "c": 22.221}, "sites": [["Ca", "3a", 0, 0, 0], ["La", "3a", 0, 0, 0.4921], ["Sb", "3a", 0, 0, 0.7462], ["Te", "3a", 0, 0, 0.2485]], "relaxed_in": "r²SCAN+rVV10", "starting_structure": "a calculated one from the Alexandria database"}, "ground_state": {"method": "r²SCAN+rVV10", "program": "dft", "energy_above_hull_meV_per_atom": 62, "band_gap_eV": 0.66, "band_gap_with_spin_orbit_eV": 0.46, "magnetic_order": "none"}, "notes_on_the_results": {"on_the_method": {"known_error": "In our tests on 27 semiconductors to which it gave under 1 eV, HSE06 missed the measured gap by 0.2 eV on average."}}, "run_times": {"this_property": ["HSE06 single point, 2 runs (4 atoms): 9 s (32 k-points) and 11 s (108 k-points) on 16 vCPUs (AMD EPYC).", "HSE06+SOC single point (4 atoms, 32 k-points): 22 s on 16 vCPUs (AMD EPYC).", "Together these used 11 vCPU-minutes."]}}